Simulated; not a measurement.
{"formula": "Y6P5Te", "space_group": "C2/m", "property": "electric field gradients and quadrupole couplings", "method": {"name": "r²SCAN", "program": "dft", "known_error": "In our tests on 74 crystals, 83 quadrupole couplings of various elements lay typically 10% from the measured ones, and within 25% four times in five, though small ones can be far off."}, "notes": ["The gradients are for atoms at rest. Vzz is the tensor's principal value of largest size. A site's number counts its element's sites in the structure's order.", "Spin–orbit coupling is left out, which can move the gradients at and beside Te. In our tests it moved some heavy elements' by next to nothing, and Bi's in Bi₂Se₃ by over half."], "caution": "Some of these results are doubtful; see the notes after them.", "structure": {"cell": {"a": 7.066, "b": 12.216, "c": 7.054, "beta": 109.6}, "sites": [["Y", "4i", 0.2348, 0, 0.7598], ["Y", "8j", 0.2369, 0.1763, 0.2405], ["P", "2a", 0, 0, 0], ["P", "4g", 0, 0.338, 0], ["P", "4h", 0, 0.1671, 0.5], ["Te", "2d", 0, 0.5, 0.5]], "relaxed_in": "r²SCAN", "starting_structure": "a calculated one from the Alexandria database"}, "values": {"sites": {"Y1": {"Vzz_1e21_V_per_m2": 0.92, "asymmetry": 0.21}, "Y2": {"Vzz_1e21_V_per_m2": 0.77, "asymmetry": 0.55}, "P1": {"Vzz_1e21_V_per_m2": -1.96, "asymmetry": 0.07, "Vzz_axis": "towards a neighbouring Y"}, "P2": {"Vzz_1e21_V_per_m2": 1.16, "asymmetry": 0.08, "Vzz_axis": "towards a neighbouring Y"}, "P3": {"Vzz_1e21_V_per_m2": 0.05, "asymmetry": 0.65, "Vzz_axis": "along c"}, "Te": {"Vzz_1e21_V_per_m2": null}}}, "ground_state": {"method": "r²SCAN", "program": "dft", "energy_above_hull_meV_per_atom": 14, "magnetic_order": "none"}, "notes_on_the_results": {"notes": ["In 10²¹ V/m², Vzz comes out as −0.33 (asymmetry 0.89) at Te. That isn't given as a value, since it changes much with the k-points.", "At P3, a coarser mesh of k-points changes the gradient by 26%.", "By Löwdin's projections, P1's p orbital along the axis of Vzz holds 1.39 electrons, and the two across it 1.37 each on average; P2's p orbital along the axis of Vzz holds 1.36 electrons, and the two across it 1.38 each on average; P3's p orbital along the axis of Vzz holds 1.37 electrons, and the two across it 1.38 each on average. These counts move charge from anions to cations, so they compare only between sites with like neighbours, and to about 0.03 electron. In our tests an imbalance of under 0.2 electron followed the gradient poorly.", "At Y1 and Y2, a coarser mesh of k-points may change the gradient by up to a quarter, or by 0.04 × 10²¹ V/m² where it is small.", "Where the asymmetry is near 1, Vzz's sign and axis say little."]}, "run_times": {"this_property": ["r²SCAN single point with electric field gradients, 2 runs (12 atoms): 9 s (288 k-points) and 18 s (9×9×9 k-mesh) on 16 vCPUs (AMD EPYC).", "r²SCAN single point (12 atoms, 288 k-points): 15 s on 16 vCPUs (AMD EPYC).", "Together these used 11 vCPU-minutes."]}}